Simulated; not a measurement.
{"material": "amorphous Si₂₉S₇₁", "nominal_atomic_percent": {"S": 71.0, "Si": 29.0}, "how_its_cells_were_made": "A learned potential (a NEP) cooled 6 melts of about 100 atoms (starting temperature 1200 K) at 0.7 K/ps, under 0.3 GPa, and another, PET-MAD, annealed them. VASP, in r²SCAN+rVV10 without spin, then relaxed each glass's atoms and volume at 0 K. The melts were cooled under a load, which was chosen to bring six trial glasses near their measured densities. So fast a quench leaves more disorder than a real glass has, and the composition may really crystallise or unmix.", "cell": "Number 6 of 6. One cell's values scatter about the glass's.", "atoms_in_the_cell": {"S": 71, "Si": 29}, "structure": {"method": "A learned potential's quench, last relaxed in r²SCAN+rVV10 by our DFT code.", "cubic_cell_side_angstrom": 14.297, "positions_angstrom": {"S": [[0.38, 9.57, 8.61], [3.48, 11.5, 4.07], [7.72, 13.31, 10.21], [2.9, 5.53, 4.86], [7.79, 12.66, 0.17], [10.68, 3.98, 3.01], [6.76, 3.1, 8.4], [4.88, 9.75, 9.51], [10.28, 13.06, 3.59], [9.41, 13.02, 9.0], [11.92, 9.87, 3.98], [6.56, 11.09, 3.02], [13.06, 4.29, 0.82], [10.31, 6.51, 0.39], [6.46, 6.28, 9.68], [0.61, 10.86, 1.33], [0.37, 9.08, 5.37], [4.47, 7.91, 12.69], [3.92, 12.89, 9.6], [2.69, 13.78, 6.46], [13.71, 5.13, 4.19], [7.11, 5.59, 5.82], [9.68, 5.68, 11.22], [1.92, 10.23, 12.4], [6.16, 14.07, 7.11], [12.99, 5.68, 11.7], [1.35, 3.84, 11.79], [7.87, 2.07, 5.18], [9.69, 10.3, 1.65], [3.72, 1.65, 9.0], [9.77, 1.99, 10.29], [4.31, 13.12, 1.01], [13.15, 1.61, 3.15], [12.94, 3.07, 9.35], [3.67, 4.89, 8.43], [9.71, 3.4, 13.97], [1.9, 3.22, 2.58], [13.04, 13.3, 5.34], [13.58, 13.56, 0.34], [9.2, 7.68, 7.98], [12.9, 9.19, 13.14], [6.37, 9.54, 8.0], [5.71, 0.2, 12.41], [12.54, 13.99, 9.69], [0.6, 6.18, 7.46], [13.86, 12.59, 12.79], [5.19, 0.3, 3.78], [10.35, 13.59, 12.37], [7.11, 9.06, 0.17], [11.27, 10.65, 10.64], [10.41, 6.94, 5.0], [5.2, 11.22, 12.53], [1.09, 2.48, 5.67], [8.93, 10.19, 5.27], [8.02, 8.75, 11.04], [11.66, 9.31, 7.38], [4.54, 2.81, 5.75], [7.43, 1.31, 12.8], [11.22, 10.27, 12.69], [7.14, 5.86, 13.2], [1.87, 7.14, 10.69], [3.28, 8.02, 7.07], [1.24, 6.93, 13.86], [9.76, 4.24, 7.1], [13.15, 11.99, 1.55], [3.84, 9.66, 1.27], [13.69, 12.25, 6.98], [10.97, 13.55, 5.48], [1.65, 14.03, 3.28], [3.5, 10.99, 8.81], [12.66, 2.05, 12.41]], "Si": [[11.88, 1.58, 10.46], [5.13, 9.56, 13.86], [10.95, 4.56, 0.97], [10.7, 9.01, 5.52], [4.71, 3.13, 7.82], [1.32, 4.19, 4.4], [4.59, 11.4, 2.25], [5.94, 1.21, 5.55], [5.79, 12.82, 13.78], [0.92, 1.68, 3.69], [3.4, 13.6, 4.46], [10.96, 12.78, 10.5], [1.17, 8.24, 7.16], [9.22, 5.34, 13.26], [13.56, 3.64, 11.32], [2.35, 8.15, 12.49], [12.79, 3.71, 2.86], [7.42, 8.08, 9.1], [7.77, 3.69, 6.61], [0.16, 10.65, 13.54], [9.06, 6.17, 6.48], [10.1, 10.93, 3.65], [4.2, 14.16, 7.92], [0.78, 5.89, 12.03], [7.77, 6.63, 11.32], [2.65, 5.99, 6.92], [7.68, 10.81, 1.24], [8.81, 0.43, 11.39], [13.55, 10.12, 6.85]]}}, "density": {"method": "The volume that VASP's r²SCAN+rVV10 gave after the learned potential's quench.", "known_error": "It was about 4% under the measured density in 32 chalcogenide glasses and films.", "g_per_cm3": 1.76}, "thermal_conductivity": {"method": "Calculated by the harmonic theory of Allen and Feldman, in r²SCAN+rVV10 without spin, by our plane-wave PAW DFT code. That relaxed the cell's atoms again at its volume, to 0.003 eV/Å, and found its force constants by perturbation theory, at 300 eV and Γ. They were interpolated to 4×4×4 wavevectors, with the long-ranged forces of the Born charges. A mode's diffusivity sums its couplings to the others by the heat flux, and we gave that sum's delta function a Gaussian's standard deviation of 0.79 meV, which is four spacings of the lower half of the modes. The modes have Bose–Einstein statistics, and the structure is frozen at every temperature. Anharmonicity, the long free paths of sound waves, any electrons' heat and a film's interfaces are left out.", "known_error": "It usually reads low, and it failed its check on changes. For about 35 chalcogenide glasses and films at room temperature, it gave a median of about 0.75 of the measured value, and 0.6 to 1.15 for eight in ten. Most bulk selenides read about 0.7, as did Ge₂Sb₂Te₅, the best-measured film, while one laboratory's films and two Te-rich glasses mostly read high. It followed the changes among bulk Ge–Ga–Se glasses, but among like tellurides it did worse than assuming none. Other temperatures are unchecked, and many such glasses soften or crystallise below 600 K.", "at_300_k_w_per_m_k": 0.23, "along_x_y_and_z_at_300_k_w_per_m_k": [0.248, 0.269, 0.174], "by_temperature_w_per_m_k": {"100 K": 0.165, "150 K": 0.192, "200 K": 0.21, "250 K": 0.222, "300 K": 0.23, "400 K": 0.24, "500 K": 0.245, "600 K": 0.249}}, "dielectric_response": {"method": "Perturbation theory in r²SCAN+rVV10 by our DFT code, on one shifted k-point, with the ions' part from the harmonic modes at Γ. One soft mode can dominate that part in a cell.", "known_error": "These weren't checked against measurements, and defect levels in a quenched cell's gap can inflate them. In 99 chalcogenide cells the electronic constant was a median 6% above that of a method in VASP, and the static one 9%.", "electronic_dielectric_constant": 3.51, "static_dielectric_constant": 4.45, "mean_born_charges_e": {"S": -0.96, "Si": 2.34}}, "run_times": ["r²SCAN+rVV10 relaxation, perturbation theory with a field and Allen–Feldman sums in our DFT code (100 atoms): 393 s on 16 vCPUs (AMD EPYC)."]}